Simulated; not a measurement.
{"film": "amorphous In–Ga–Zn oxide (In:Ga:Zn = 1:4:1)", "defect": "one H in an oxygen vacancy", "method": "Plane-wave PAW DFT in VASP 6.6.1, with the potentials In_d, Ga_d_GW, Zn, O and H, at 450 eV, in a periodic amorphous cell of about 72 metal atoms, made self-consistent at the one k-point (¼, ¼, ¼). Each run begins with a rough one in PBEsol, which in a charged cell gives a BRMIX warning, as it starts from neutral atoms. Every run is a single point at a structure that r²SCAN relaxed in our DFT code, in a cell that a learned potential had quenched. A defect's structure is a minimum from a search about one site. It needn't be the lowest there, nor its charge the stable one. The cell has one defect for about 100 O, and a uniform background cancels any charge. Its O are matched to the perfect film's by the least movement, which also names any vacant site, and a distance from the defect is from the nearest of that site and its H. r²SCAN and LAK are meta-GGAs, and HSE06 is a screened hybrid. A shift is a core electron's binding energy, as XPS sees it, less its element's mean in the perfect cell. An initial-state shift has no hole, and is that of the depth of r²SCAN's 1s level, for the metals too. A shift with the hole comes from the cost in total energy of taking an electron from one atom's O 1s, In 3d, Ga 2p or Zn 2p shell and out of the cell, while the valence electrons relax, without spin, and the atoms and the other core electrons are held. That cost less the 1s level's depth is set against its mean over eight O, or two atoms of that metal, drawn at random from the perfect cell, and the difference is added to the initial-state shift. A defect's cell is aligned with the perfect one on the levels of the half of the atoms that lie furthest from the defect. The atoms described are any hydroxyl's O, the nearest metal to any H on metal and, where electrons are trapped, the nearby metal or pair of metals whose spheres gain most s electrons in r²SCAN. Beside an H, those must also match the metals that hold the electrons in our DFT code. If that leaves no O or no metal, the most changed one is added, which is that within 4 Å whose 1s level the defect moves most, up or down. In, Ga and Zn count as bonded to O within 2.65, 2.35 and 2.5 Å, and to H within 2.45, 2.2 and 2.25, and H to O within 1.3.", "film's_making": "The film is modelled by 8 cubic, periodic and stoichiometric cells of 174 atoms, with no surface and no hydrogen of their own. A learned potential cooled each from a melt, at 10 K/ps from 1,900 to 700 K, at no pressure. r²SCAN relaxed the cells to zero pressure, though a cube keeps a shear stress of about 1 GPa, and aged them: it put a vacancy (neutral, and +2) or a proton at each O, or a hydride beside each metal atom, relaxed, undid that and relaxed again, and kept any form that was over 0.04 eV lower with no O–O or metal–metal bond. A wider search can still find lower ones. A sputtered or ALD film isn't made so, and its structure may differ.", "known_errors": "An initial-state shift can have the wrong sign beside a defect: in our first 450 or so defects, r²SCAN's hole added 0.4 to 1.0 eV at a hydroxyl, and took 0.3 to 1.0 eV from a metal with trapped electrons, 0.2 ± 0.1 from a hydride's metal and 0.1 ± 0.2 from an O beside a vacancy. Beside a charged defect that was alone, with no free carriers, the shifts would be roughly 0.2 eV higher for each positive charge and lower for each negative one, which can be 100% of them, and that isn't added. The few drawn atoms leave the zero of the shifts with a hole unsure by about 0.04 eV, or 8% of a shift of 0.5 eV. In five defects' cells, a cutoff of 600 eV or four k-points moved r²SCAN's shifts by at most 0.01 eV, or 2% of their mean size. Between gases, such shifts were within about 5% of those of PySCF with all electrons, though each metal had only two or three gases. No larger cell was tried, and no second code has repeated a film.", "lab_check": "Against hydroxyls' measured O 1s shifts in eight crystalline hydroxides and oxyhydroxides, r²SCAN's were 14% (0.16 eV) off on average, mostly too small, which passes our bar of 25%. LAK's and HSE06's were 12% off. In amorphous InGaZnO₄, ZnGa₂O₄ and ZnAl₂O₄, seven separations of O 1s from a metal's line, less the same in that metal's own oxide, were 92% (0.23 eV) off in r²SCAN, which misses that bar, though the sources themselves scatter by 0.1 to 0.3 eV. The shifts of metal–metal bonds in GaSe and InSe had the right sign and were 33% too small, but are too few for a test. No shift at a vacancy or a hydride was checked.", "series": "XPS shifts: single H atoms in oxygen vacancies in amorphous In–Ga–Zn oxide (In:Ga:Zn = 1:4:1)", "cell": {"name": "cell 3, site 129", "atoms_with_no_defect": "In12 Ga48 Zn12 O102", "side_Å": 12.95, "film's_density_g/cm³": 5.53}, "charge": "−1", "hydrogen_is": "H on metal", "metals_about_the_vacant_site_in_the_perfect_film": "InGa3", "atoms_within_4_Å_of_the_defect_or_described_below,_by_their_numbers_in_this_cell,_xyz_in_Å": "the vacant site: -0.44 0.82 -0.30; H 173: 0.00 0.00 0.00; Ga 36: 0.32 0.86 1.29; Ga 16: -1.49 -0.72 -1.00; O 116: -2.14 1.11 -1.29; O 86: -0.56 2.47 1.19; O 172: -0.25 -2.32 -0.77; In 2: 0.95 0.98 -2.40; Ga 59: -2.33 2.47 0.05; O 75: 1.43 2.42 -0.96; O 167: 2.06 -0.60 -1.44; O 88: -2.33 -0.92 0.69; O 117: -0.62 -0.34 -2.74; O 80: 2.18 0.99 1.42; O 156: -0.38 0.06 2.85; O 155: -1.25 3.70 -0.99; Ga 39: 1.50 -2.37 -1.37; Ga 29: -1.59 -1.25 2.40; Ga 31: 0.40 3.85 -0.20; Ga 14: -1.97 1.33 -3.16; O 162: -0.41 2.20 -3.66; Ga 19: 3.48 -0.38 1.33; O 160: -2.84 -1.57 -2.01; Ga 28: 3.18 2.42 -0.34; O 142: 2.65 -1.68 2.45; Ga 43: -4.30 2.10 1.51", "about_this_form": ["Its H is bonded as at charge +1, and metals nearby trap the two further electrons. Except in Ga-rich films with no In, such forms nearly always lie over their site's form at +1 in HSE06, even with the Fermi level at the conduction edge."], "atoms": [{"line": "O 1s of atom 86", "is": "the most changed O within 4 Å", "neighbours_(and_how_many_O_each_metal_has)": "Ga at 1.84 Å (3 O), Ga at 2.11 Å (4 O), Ga at 2.16 Å (6 O), Ga at 2.19 Å (5 O)", "from_the_defect_Å": 2.23, "in_the_perfect_film": "Ga at 1.87 Å (5 O), Ga at 1.89 Å (4 O), Ga at 1.99 Å (5 O)", "moved_from_there_Å": 1.96, "initial-state_shift_in_r²SCAN_eV": -0.28, "of_which_the_change_from_the_perfect_film_eV": -0.79, "shift_with_the_hole_eV": {"r²SCAN": -0.57, "LAK": -0.59, "HSE06": -0.61}}, {"line": "Ga 2p of atom 36", "is": "the nearest metal to an H on metal", "neighbours": "O at 1.84, 1.86 and 1.89 Å; H at 1.59 Å; nearest metal Ga at 3.06 Å", "from_the_defect_Å": 1.59, "in_the_perfect_film": "O at 1.82, 1.86, 1.88 and 1.89 Å; nearest metal Zn at 2.99 Å", "moved_from_there_Å": 0.23, "initial-state_shift_in_r²SCAN_eV": 0.1, "of_which_the_change_from_the_perfect_film_eV": -0.27, "shift_with_the_hole_eV": {"r²SCAN": -0.11, "LAK": -0.09, "HSE06": -0.14}}, {"line": "Ga 2p of atom 43", "is": "a metal with a share of the trapped electrons", "neighbours": "O at 1.91, 1.95 and 1.95 Å; nearest metal Ga at 2.48 Å", "from_the_defect_Å": 4.45, "in_the_perfect_film": "O at 1.85, 1.88, 1.89 and 1.89 Å; nearest metal Zn at 3.03 Å", "moved_from_there_Å": 0.26, "s_electrons_gained_in_r²SCAN": 0.14, "initial-state_shift_in_r²SCAN_eV": -0.2, "of_which_the_change_from_the_perfect_film_eV": -0.59, "shift_with_the_hole_eV": {"r²SCAN": -0.6, "LAK": -0.6, "HSE06": -0.66}}, {"line": "Ga 2p of atom 59", "is": "a metal with a share of the trapped electrons", "neighbours": "O at 1.92, 1.93, 2.11 and 2.11 Å; nearest metal Ga at 2.48 Å", "from_the_defect_Å": 2.54, "in_the_perfect_film": "O at 1.84, 1.86, 1.87, 1.97 and 2.18 Å; nearest metal Ga at 2.90 Å", "moved_from_there_Å": 0.59, "s_electrons_gained_in_r²SCAN": 0.07, "initial-state_shift_in_r²SCAN_eV": -0.26, "of_which_the_change_from_the_perfect_film_eV": -0.14, "shift_with_the_hole_eV": {"r²SCAN": -0.67, "LAK": -0.65, "HSE06": -0.73}}], "other_atoms_within_4_Å": {"columns": "the atom (and its neighbours), its distance from the defect in Å, its initial-state shift in r²SCAN, and the change in that from the perfect film, in eV", "rows": ["Ga 16 (5 O and 1 H, was 6 O) 1.93 -0.19 0.36", "O 116 (Ga3) 1.99 -0.42 0.08", "O 172 (Ga3) 2.46 -0.13 -0.03", "In 2 (5 O, was 6 O) 2.52 0.22 0.17", "O 75 (InGa2) 2.54 0.16 0.10", "O 167 (InGa2) 2.59 0.01 0.02", "O 88 (Ga3) 2.59 0.15 0.16", "O 117 (In2Ga2) 2.70 -0.21 0.16", "O 80 (Ga2Zn, was Ga3Zn) 2.78 0.18 -0.18", "O 156 (InGa2) 2.88 0.22 -0.25", "O 155 (Ga3) 3.06 -0.80 -0.43", "Ga 39 (4 O) 3.12 -0.02 -0.08", "Ga 29 (4 O) 3.14 0.32 0.08", "Ga 31 (5 O, was 4 O) 3.15 -0.27 -0.15", "Ga 14 (5 O) 3.28 0.19 0.12", "O 162 (InGa2) 3.63 -0.36 0.19", "Ga 19 (4 O) 3.74 -0.10 -0.04", "O 160 (InGa2) 3.79 -0.41 0.21", "Ga 28 (4 O, was 5 O) 3.96 -0.10 0.01", "O 142 (InGa2) 3.98 0.11 -0.19"]}, "initial-state_shifts_in_r²SCAN_of_the_cell's_101_O": {"mean_change_from_the_perfect_film_of_the_13_within_4_Å_eV": -0.07, "greatest_eV": {"here": 0.63, "at_the_same_sites_in_the_perfect_film": 0.74}, "number_over_+0.8_eV": {"here": 0, "at_the_same_sites_in_the_perfect_film": 0}}, "rough_addition_to_the_shifts_beside_the_defect_if_it_were_alone,_with_no_background_or_free_carriers,_as_a_point_charge_in_the_film's_calculated_static_permittivity_eV": -0.22, "mean_seconds_for_one_hole_on_16_vCPUs,_with_the_last_two_starting_from_r²SCAN's_orbitals": {"the start in PBEsol": 277, "r²SCAN": 456, "LAK": 452, "HSE06": 2897}, "run_times": ["r²SCAN ground state, with core levels and field gradients, in VASP, 2 runs (174 atoms): 596 to 761 s each on 16 vCPUs (AMD EPYC).", "single points with a core hole in r²SCAN, then LAK, then HSE06, in VASP, 4 runs (174 atoms): 2,806 to 6,158 s each on 16 vCPUs (AMD EPYC, Intel Xeon).", "LAK ground state, with core levels and field gradients, in VASP (174 atoms): 698 s on 16 vCPUs (Intel Xeon).", "HSE06 ground state, with core levels and field gradients, in VASP (174 atoms): 3,425 s on 16 vCPUs (AMD EPYC)."]}